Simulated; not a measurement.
{"formula": "CsGdSeS", "space_group": "P6_3mc", "property": "Bader charges", "method": {"name": "r²SCAN+rVV10, with Bader's analysis of the density", "program": "our DFT code", "known_error": "In our tests on over 100 crystals, our DFT code's and VASP's mean charges of an element differed by 0.01 e in the median, and by about 0.3 e at most, in perchlorates, where our DFT code's match a calculation with all the electrons."}, "notes": ["A Bader charge is not an oxidation state: in a salt it's usually smaller, and in an alloy it also counts how the atoms share the space.", "Our own script averages the atoms' charges, and gives any maximum of the density on a bond between two like atoms of a non-metal or metalloid to those atoms.", "The remaining notes are on the crystal's structure and ground state.", "The gap in r²SCAN+rVV10 is typically 20 to 30% too narrow, by our tests.", "r²SCAN+rVV10 can choose the wrong magnetic order, or give one to a crystal that really has none."], "structure": {"cell": {"a": 4.176, "c": 16.322}, "sites": [["Cs", "2b", "1/3", "2/3", 0], ["Gd", "2a", 0, 0, 0.2427], ["Se", "2b", "1/3", "2/3", 0.3415], ["S", "2b", "1/3", "2/3", 0.6548]], "relaxed_in": "r²SCAN+rVV10", "starting_structure": "a calculated one from the Open Quantum Materials Database"}, "values": {"mean_charges_e": {"Cs": 0.77, "Gd": 1.91, "Se": -1.31, "S": -1.37}, "mean_basin_volumes_Å3": {"Cs": 36.2, "Gd": 17.4, "Se": 36.5, "S": 33.2}}, "ground_state": {"method": "r²SCAN+rVV10", "program": "our DFT code", "energy_above_hull_meV_per_atom": 4, "magnetic_order": "antiferromagnetic"}, "run_times": {"this_property": ["Our DFT code, r²SCAN+rVV10 single point with Bader charges (16 atoms, 150 k-points, spin-polarised): 59 s on 16 vCPUs (AMD EPYC)."]}}